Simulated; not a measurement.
{"formula": "C16H12BrN", "space_group": "C2", "property": "effective masses", "method": {"name": "r²SCAN+rVV10 without spin–orbit coupling or phonons, as the bare bands' conductivity masses, averaged over each edge's carriers at 300 K", "program": "The DFT code and BoltzTraP2 26.3.1"}, "notes": ["A carrier's mass is the harmonic mean over directions.", "The distance to the next band is the least at one k-point, among the states within 0.1 eV of the edge.", "A density-of-states mass gives the effective density of states at 300 K, and can lie under the conductivity mass where a band isn't parabolic.", "Coordinates of k are in the reciprocal axes of the conventional cell.", "The remaining notes are on the crystal's structure and ground state.", "In a crystal of molecules, the gap in r²SCAN+rVV10 was typically 35 to 45% narrower than by G₀W₀ in our tests."], "structure": {"cell": {"a": 17.552, "b": 6.616, "c": 10.79, "beta": 99.97}, "sites": [["C", "4c", 0.0056, 0, 0.2526], ["C", "4c", 0.0075, 0.345, 0.8182], ["C", "4c", 0.0227, 0.1523, 0.1729], ["C", "4c", 0.0412, 0.0398, 0.6585], ["C", "4c", 0.0548, 0.3846, 0.7306], ["C", "4c", 0.0719, 0.2328, 0.6495], ["C", "4c", 0.1094, 0.4825, 0.5028], ["C", "4c", 0.122, 0.2844, 0.5553], ["C", "4c", 0.152, 0.1293, 0.4727], ["C", "4c", 0.1744, 0.6274, 0.1047], ["C", "4c", 0.1884, 0.426, 0.0803], ["C", "4c", 0.2071, 0.7197, 0.2165], ["C", "4c", 0.2094, 0.2176, 0.5758], ["C", "4c", 0.2288, 0.9073, 0.7155], ["C", "4c", 0.237, 0.3172, 0.172], ["C", "4c", 0.2434, 0.1101, 0.6924], ["H", "4c", 0.0061, 0.4652, 0.1208], ["H", "4c", 0.0303, 0.8503, 0.2486], ["H", "4c", 0.0597, 0.1214, 0.1047], ["H", "4c", 0.0518, 0.9206, 0.5947], ["H", "4c", 0.0777, 0.5359, 0.7238], ["H", "4c", 0.132, 0.9759, 0.4806], ["H", "4c", 0.1547, 0.1773, 0.3777], ["H", "4c", 0.1621, 0.3557, -0.0075], ["H", "4c", 0.1911, 0.8189, 0.6458], ["H", "4c", 0.1937, 0.8759, 0.2341], ["H", "4c", 0.2463, 0.3346, 0.5481], ["H", "4c", 0.2491, 0.1602, 0.154], ["N", "4c", 0.0999, 0.6438, 0.4616], ["Br", "4c", 0.1082, 0.7832, 0.9828]], "relaxed_in": "r²SCAN+rVV10", "starting_structure": "a measured one from the Crystallography Open Database"}, "values": {"electron_mass_mₑ": 4.1, "electron_masses_by_direction_mₑ": {"at 28° from the normal to the ab plane": 2.2, "along b": 4.3, "along [10−1]": 28}, "electron_density_of_states_mass_mₑ": 5.1, "effective_density_of_conduction_states_at_300_K_per_cm3": 2.8e+20, "conduction_bottom_at": "zone-boundary point k = (1, 0, 0)", "distance_to_the_next_conduction_band_eV": 0.04, "hole_mass_mₑ": 12, "hole_masses_by_direction_mₑ": {"at 3° from [101]": 6.4, "along b": 19, "at 21° from c": 23}, "hole_density_of_states_mass_mₑ": 8.5, "effective_density_of_valence_states_at_300_K_per_cm3": 6.2e+20, "valence_top_at": "zone-boundary point k = (1, 0, −0.5)", "distance_to_the_next_valence_band_eV": 0.01}, "ground_state": {"method": "r²SCAN+rVV10", "program": "dft", "energy_above_hull_meV_per_atom": 270, "magnetic_order": "none"}, "notes_on_the_results": {"on_the_method": {"known_error": "We have no test on crystals of molecules or on bands as narrow as its electrons' and holes', whose masses depend strongly on the functional, and whose real carriers often hop as small polarons."}}, "run_times": {"this_property": ["r²SCAN+rVV10 single point with band energies, 5 runs (60 atoms, 16 k-points): from 14 s (bands at 35 k-points) to 74 s (bands at 320 k-points) on 16 vCPUs (AMD EPYC), summing to 4.3 min.", "BoltzTraP2, band interpolation and Boltzmann transport (60 atoms, 9 bands, 449 irreducible k-points): 7 s on 4 vCPUs (Intel Xeon).", "Together these used 70 vCPU-minutes."]}}